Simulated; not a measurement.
{"formula": "TaTeO5", "space_group": "P1", "property": "surface energy and band edges", "of": {"face": "(1 1 2)", "terminations": ["O, with O at 0.42 Å and 2 O at 1.10 Å beneath it as cut", "O, with O at 0.10 Å and Te at 0.27 Å beneath it as cut"]}, "method": {"name": "r²SCAN on a slab, with HSE06 for the band edges that are marked so", "program": "dft", "known_error": "We haven't tested such a face's values against measurement."}, "notes": ["The cut parts a slightly buckled plane of atoms, and a face that ends in the whole plane can have very different values.", "The cut breaks 7.3 Te–O (1.87 to 2.23 Å) and 3.7 Ta–O (1.91 to 2.11 Å) bonds per nm², for the two new faces together.", "The slab's two sides differ, so its energy and stress are their means, and any pair of numbers is in the order of the terminations.", "The slab is bare and stoichiometric. A learned potential (PET-OMat) chose its cut and starting positions, from which r²SCAN relaxed it, with its middle held. A reconstruction may have been missed.", "The values leave out spin–orbit coupling.", "The remaining notes are on the crystal's structure and ground state.", "The gap in r²SCAN is typically 20 to 30% too narrow, by our tests."], "caution": "Some of these results are doubtful; see the notes after them.", "structure": {"cell": {"a": 4.83, "b": 5.51, "c": 7.335, "alpha": 69.7, "beta": 73.77, "gamma": 76.38}, "sites": [["Ta", "1a", 0, 0, 0], ["Ta", "1a", 0.0314, 1.002, 0.5026], ["Te", "1a", 0.4866, 0.5218, 0.7205], ["Te", "1a", 0.5301, 0.506, 0.2197], ["O", "1a", 0.1669, 0.6626, 0.1496], ["O", "1a", 0.1944, 0.8272, 0.7694], ["O", "1a", 0.206, 0.2958, 0.8259], ["O", "1a", 0.3372, 0.2081, 0.3904], ["O", "1a", 0.3469, 0.6736, 0.4727], ["O", "1a", 0.6279, 0.3913, 0.9635], ["O", "1a", 0.6537, 0.8955, 0.0303], ["O", "1a", 0.7609, 0.7517, 0.6135], ["O", "1a", 0.7664, 0.2618, 0.6134], ["O", "1a", 0.9585, 0.0853, 0.2426]], "relaxed_in": "r²SCAN", "starting_structure": "a calculated one from the Alexandria database", "slab": {"atoms": 84, "thickness_A": 19.1, "surface_cell": {"a": 6.42, "b": 8.5, "gamma": 93.1}}}, "values": {"mean_surface_energy_J_per_m2": 0.57, "ionisation_energy_eV": null, "electron_affinity_eV": null, "mean_tensile_surface_stress_averaged_over_directions_N_per_m": 0.6, "outer_atoms_move_out_from_slab_middle_A": [{"O": 0.21}, {"O": -0.13}]}, "ground_state": {"method": "r²SCAN", "program": "dft", "energy_above_hull_meV_per_atom": 64, "magnetic_order": "none"}, "notes_on_the_results": {"notes": ["Once relaxed, the slab seems to have an electric field inside, which tilts its levels from one face to the other. So its levels are unreliable, and aren't given as values.", "Relaxing forms new Te–O bonds of 1.97 Å in place of severed ones.", "It moves O atoms by up to 1.5 Å, so the values are of a face that has rearranged, and may no longer end as it was cut.", "The surface energy isn't converged with thickness: a thinner slab gives 0.71 J/m².", "The surface stress isn't converged with thickness: a thinner slab gives -0.3 N/m."]}, "run_times": {"this_property": ["The learned potential PET-OMat, first guess at the structure, which DFT may not use (14 atoms): 18 s on 4 vCPUs (AMD EPYC).", "The learned potential PET-OMat, screening and relaxations of candidate slabs, 6 runs (at most 128 atoms): from 2.5 min (1 face) to 11 min (14 faces) on 16 vCPUs, summing to 30 min.", "r²SCAN single point, 29 runs: from 9 s (14 atoms, 220 k-points) to 7.8 min (70 atoms, 96 k-points, cell with vacuum) on 16 vCPUs, summing to 74 min.", "r²SCAN single point, 5 runs (14 atoms): from 20 s (81 k-points) to 28 s (80 k-points) on 4 vCPUs (Intel Xeon), summing to 2.0 min.", "r²SCAN relaxation in a fixed cell, 5 runs (cell with vacuum): from 31 s (56 atoms, 6 k-points, 9 steps) to 11 min (84 atoms, 25 k-points, 13 steps) on 16 vCPUs, summing to 21 min.", "r²SCAN single point with band energies, 2 runs (84 atoms, bands at 20 k-points, cell with vacuum): 1.8 min (20 k-points) and 7.9 min (56 k-points) on 16 vCPUs.", "r²SCAN single point with band energies (14 atoms, 60 k-points, bands at 1 k-point): 23 s on 4 vCPUs (Intel Xeon).", "HSE06 single point with band energies (14 atoms, 60 k-points, bands at 5 k-points): 47 s on 16 vCPUs (Intel Xeon).", "HSE06 single point (56 atoms, 6 k-points, cell with vacuum): 66 s on 16 vCPUs (AMD EPYC).", "Together these used 37 vCPU-hours.", "These runs were for 7 cuts of its faces together."]}}